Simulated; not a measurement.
{"property": "hyperfine couplings of a paramagnetic defect, as ESR and ENDOR would see them", "host": "bixbyite Y₂O₃", "formula": "Y2O3", "defect": "Hf on a site of Y next to a vacancy of O", "symbol": "Hf_Y–v_O", "charge": 0, "spin_S": "1/2", "lies_on": "site 2 of Y's 2 kinds (6 O at a mean 2.28 Å in the crystal)", "method": "Every coupling is calculated by DFT, and not measured, in the plane-wave PAW program VASP 6.6.1 (a patched build), with the tensors as in Szász, Hornos, Marsman and Gali (Phys. Rev. B 88, 075202). Each is under its method's name: the screened hybrid HSE06; DD-PBE0, an unscreened hybrid with a share of 1/ε∞ = 0.267 of exact exchange (with ε∞ from r²SCAN in our DFT code); the meta-GGA r²SCAN; or the GGA PBEsol. With less exact exchange a trapped carrier tends to spread further. The cell has 160 sites, on r²SCAN's lattice from our DFT code, with the Γ point alone, a cutoff of 400 eV and the PAW files Hf_sv, O and Y_sv. The starting structure and the spin came from an earlier search over sites, shapes and spins, in r²SCAN and HSE06 in our DFT code. HSE06 relaxed it at that spin, aiming at forces under 0.05 eV/Å. Each method was then made self-consistent at that one structure and spin, from HSE06's orbitals. The contact term includes VASP's perturbative term for the core's polarisation at O, which VASP finds with a GGA's potential in every method. It leaves out the frozen core's polarisation at Hf and Y. No quadrupole coupling is given for Hf, as the field gradient there depends too much on the PAW file or on spin–orbit coupling. The calculation is scalar-relativistic, with no spin–orbit coupling, and so has no g shift and no orbital term. It has no vibrations either. Nuclear spins, moments and abundances are from EasySpin's table, after Stone (IAEA INDC(NDS)-0658 and 0650).", "lab_check": "Couplings of a host's own d metal, or of a guest like it, with spin in its d shell are hardly checked, and may be as poor as those of other transition metals. For transition-metal guests' own nuclei, the method missed its check against 28 measured couplings: HSE06's median error in a coupling's size was 39%, with 8 within 30%. DD-PBE0's was 39%, r²SCAN's 51% and PBEsol's 48%. Even the 16 d³ and d⁵ ions of V to Fe, which have little orbital moment, were all too small in size in HSE06, by 30 to 57%. The 5 d⁷ and d⁸ ions of Co, Ni and Cu, whose orbital term is left out, were all too large, by 15 to 216%. For nuclei other than transition-metal guests' own, the method passed its check against 73 measured couplings of 45 centres: HSE06's median error in a coupling's size was 7%, with 65 within 30%. DD-PBE0's was 7%, r²SCAN's 10% and PBEsol's 19%. HSE06's median error in 16 measured quadrupole couplings' sizes was 8%, and 58 of 71 centres had the point group of their source's model. Signs weren't checked, and many of the measured values were read from abstracts or from others' tables. Another 8 measured centres have no finished calculation.", "known_error": "In tests in HSE06 on a few centres, the largest coupling of the atom with the most spin changed by up to 7% in a cell twice as large (5 centres, in SiC, AlN, Si₃N₄ and HfO₂), by up to 3% with a higher cutoff and finer grids (9 centres), and by under 1% when relaxed further (10). In the first two of those tests, weaker couplings changed by up to 11% and 6%. All of those were at the Γ point. For five more centres in smaller cells of InGaZnO₄, In₂O₃ and ZnO, three of them at a mean-value point, the higher cutoff and finer grids changed none by over 4%. In narrower gaps the spin reaches further, and the errors are larger: for Se⁺ in Si, in PBEsol, 512 sites on a mesh changed the nearest Si's coupling by about 20%, and a weaker one by over a factor of two. Each PAW file was tested on a few small radicals or free ions, against all-electron X2C in PySCF in the same functional, with the coupling's operator by our own code. Each isotope below has VASP's error in a for the worst test with s-like spin, and for the worst with pure p or d spin, whose a comes from polarisation alone, where there was such a test. Those errors are percentages of the all-electron HSE06 value, and a positive one lies on the side away from zero. With p or d spin, much of r²SCAN's and PBEsol's difference from HSE06 in a is this error in the core's treatment, so b and the atoms' spins compare the functionals more fairly. The field gradients weren't tested in that way. Quadrupole couplings of B, Zn, Ga, Ge and In may be somewhat off. Searching 61 defects again, with three times the random moves, found a lower state at 7 of their 183 stable charges (4%).", "definitions": "Couplings are for H = S·A·I, with the state's whole spin S, and include the sign of the isotope's magnetic moment. The isotropic part a is the contact term. The axial part b is half of the dipolar principal value of largest size, so an axial tensor has a + 2b along its axis and a − b across it. At g = 2, 28.0 MHz splits a line by 1 mT. Vzz is the electric field gradient's principal value of largest size, and η is |Vxx − Vyy|/|Vzz|. In the methods other than HSE06, b and Vzz are from the principal values whose axes lie nearest to HSE06's. An atom's spin is the net spin, in electrons, of all the space that is nearer to it than to any other atom, so a vacancy's is shared among its neighbours. The parts by angular momentum are those within its PAW sphere, which misses much of a diffuse orbital and can take in some of a neighbour's. Places are in Å from the defect's middle. They and the axes are in the Cartesian frame of the primitive cell below. A small v is a vacancy.", "notes": ["Spin lies in the d shell of Y. Except in high-spin d⁵ and octahedral d³, the missing orbital term can change its couplings by up to a factor of three, or even their sign."], "structure_in_HSE06": {"in_words": "One Hf lies on a 6-fold site of Y, with 5 O at 2.06 to 2.23 Å. A 4-fold site of O is empty, 2.37 Å from the Hf.", "atoms_as_element_x_y_z_spin": ["Hf 0.44 0.72 0.84 0.06", "O 1.92 1.65 -0.26 0.01", "O 1.91 -0.26 1.90 0.02", "O -0.38 1.99 2.32 0.01", "O -0.81 1.99 -0.41 0.00", "O -0.84 -0.71 1.98 0.01", "Y 0.71 -2.30 -1.93 0.21", "Y -1.90 0.61 -1.96 0.21", "Y -1.92 -1.98 0.45 0.00", "O -0.55 -3.54 -0.41 0.01", "O -3.26 -0.39 -0.41 0.00"]}, "spin_on_all_atoms_by_element": {"HSE06": {"Hf": 0.06, "O": 0.34, "Y": 0.6}, "DD-PBE0": {"Hf": 0.06, "O": 0.34, "Y": 0.59}, "r²SCAN": {"Hf": 0.06, "O": 0.35, "Y": 0.59}, "PBEsol": {"Hf": 0.05, "O": 0.34, "Y": 0.61}}, "isotopes": {"¹⁷⁷Hf": {"I": "7/2", "γ/2π_MHz/T": 1.728, "Q_barn": 3.37, "natural_abundance_percent": 18.6, "tests_on_radicals": {"with pure d spin": "none", "with s-like spin": {"all_electron_a_in_HSE06_MHz": 511, "VASP's_error_percent": {"HSE06": 10, "r²SCAN": 10, "PBEsol": 12}}, "VASP's_error_in_b_in_HSE06_percent": -7}}, "⁸⁹Y": {"I": "1/2", "γ/2π_MHz/T": -2.095, "natural_abundance_percent": 100.0, "tests_on_radicals": {"with pure d spin": "none", "with s-like spin": {"all_electron_a_in_HSE06_MHz": -782, "VASP's_error_percent": {"HSE06": 3, "r²SCAN": 4, "PBEsol": 3}}, "VASP's_error_in_b_in_HSE06_percent": 8}}, "¹⁷O": {"I": "5/2", "γ/2π_MHz/T": -5.774, "Q_barn": -0.0256, "natural_abundance_percent": 0.038, "tests_on_radicals": {"with s-like spin": {"all_electron_a_in_HSE06_MHz": -275, "VASP's_error_percent": {"HSE06": 3, "r²SCAN": 15, "PBEsol": 6}}, "with pure p spin": {"all_electron_a_in_HSE06_MHz": -58.8, "VASP's_error_percent": {"HSE06": 5, "r²SCAN": 69, "PBEsol": 19}}, "VASP's_error_in_b_in_HSE06_percent": 2}}}, "about_the_shells": "No symmetry was imposed on the runs. The approximate point group has those of the crystal's operations that keep the nearby atoms within 0.07 Å (0.2 Å in a flexible network, if its bonds match), and the main spins and their couplings within 15%, in HSE06 or on a mesh if one was run. Spins and tensors are averaged over it, since the supercell and its k-point often have less symmetry than the defect. Where they split like nuclei by more than that, the group found is too low. A shell is the nuclei of one element that lie about as far from the defect's middle and whose principal values match within about 5% of the largest, by symmetry or by chance. Its values are their mean, and its place, neighbours and axis are those of one of them. Only the defect's own atoms, those with the most spin and the most strongly coupled are given, and none that lies nearly as close to the defect's image in the next cell. The values are for one frozen structure, whose spin can be gathered on fewer atoms than ESR finds. A real centre that hops or tunnels between like distortions shows their average, and one on another of the host's sites may differ.", "approximate_point_group": "C1", "shells": [{"nucleus": "¹⁷⁷Hf", "count": 1, "role": "the defect's own", "place_Å": "0.44 0.72 0.84", "from_the_nearest_atom_with_the_most_spin_Å": 4.1, "neighbours": "5 O at 2.06 to 2.23 Å", "spin_on_each_atom": {"HSE06": 0.06, "DD-PBE0": 0.062, "r²SCAN": 0.059, "PBEsol": 0.051}, "spin_in_its_sphere_in_HSE06": {"s": 0.002, "p": 0.001, "d": 0.03}, "isotropic_a_MHz": {"HSE06": 52.3, "DD-PBE0": 55.2, "r²SCAN": 52.5, "PBEsol": 31.4}, "axial_b_MHz": {"HSE06": 1.88, "DD-PBE0": 1.94, "r²SCAN": 2.11, "PBEsol": 1.54}, "principal_values_in_HSE06_MHz": [56.0, 51.8, 49.1], "axis_of_b_in_HSE06": "-0.34 0.66 0.67"}, {"nucleus": "⁸⁹Y", "count": 1, "place_Å": "-1.90 0.61 -1.96", "from_the_nearest_atom_with_the_most_spin_Å": 3.92, "neighbours": "5 O at 2.27 to 2.34 Å", "spin_on_each_atom": {"HSE06": 0.207, "DD-PBE0": 0.205, "r²SCAN": 0.204, "PBEsol": 0.205}, "spin_in_its_sphere_in_HSE06": {"s": 0.014, "p": 0.024, "d": 0.093, "f": 0.001}, "isotropic_a_MHz": {"HSE06": -63.7, "DD-PBE0": -63.8, "r²SCAN": -61.5, "PBEsol": -61.8}, "axial_b_MHz": {"HSE06": -3.04, "DD-PBE0": -3.09, "r²SCAN": -3.15, "PBEsol": -2.94}, "principal_values_in_HSE06_MHz": [-69.8, -61.3, -60.0], "axis_of_b_in_HSE06": "-0.64 0.72 0.26"}, {"nucleus": "⁸⁹Y", "count": 1, "role": "the one with the most spin in HSE06", "place_Å": "0.71 -2.30 -1.93", "neighbours": "5 O at 2.24 to 2.35 Å", "spin_on_each_atom": {"HSE06": 0.209, "DD-PBE0": 0.208, "r²SCAN": 0.213, "PBEsol": 0.195}, "spin_in_its_sphere_in_HSE06": {"s": 0.006, "p": 0.033, "d": 0.091, "f": 0.002}, "isotropic_a_MHz": {"HSE06": -25.6, "DD-PBE0": -25.6, "r²SCAN": -27.7, "PBEsol": -23.0}, "axial_b_MHz": {"HSE06": -4.17, "DD-PBE0": -4.23, "r²SCAN": -4.25, "PBEsol": -3.91}, "principal_values_in_HSE06_MHz": [-34.0, -23.1, -19.8], "axis_of_b_in_HSE06": "0.73 -0.45 0.52"}, {"nucleus": "¹⁷O", "count": 1, "place_Å": "-3.07 -0.83 -3.29", "from_the_nearest_atom_with_the_most_spin_Å": 4.28, "neighbours": "4 Y at 2.22 to 2.29 Å", "spin_on_each_atom": {"HSE06": 0.053, "DD-PBE0": 0.054, "r²SCAN": 0.052, "PBEsol": 0.048}, "spin_in_its_sphere_in_HSE06": {"s": 0.002, "p": 0.011}, "isotropic_a_MHz": {"HSE06": -13.6, "DD-PBE0": -14.0, "r²SCAN": -14.9, "PBEsol": -10.9}, "core's_part_of_a_in_HSE06_MHz": 1.78, "axial_b_MHz": {"HSE06": -2.83, "DD-PBE0": -2.91, "r²SCAN": -3.16, "PBEsol": -2.47}, "principal_values_in_HSE06_MHz": [-19.3, -11.0, -10.6], "axis_of_b_in_HSE06": "0.95 -0.24 0.17", "quadrupole_coupling_eQVzz/h_MHz": {"HSE06": -0.8, "DD-PBE0": -0.82, "r²SCAN": -0.86, "PBEsol": -0.74}, "η_in_HSE06": 0.52}, {"nucleus": "¹⁷O", "count": 1, "place_Å": "-0.90 -3.24 -3.28", "from_the_nearest_atom_with_the_most_spin_Å": 2.31, "neighbours": "4 Y at 2.23 to 2.31 Å", "spin_on_each_atom": {"HSE06": 0.062, "DD-PBE0": 0.062, "r²SCAN": 0.06, "PBEsol": 0.056}, "spin_in_its_sphere_in_HSE06": {"s": 0.001, "p": 0.011}, "isotropic_a_MHz": {"HSE06": -12.1, "DD-PBE0": -12.5, "r²SCAN": -14.2, "PBEsol": -8.85}, "core's_part_of_a_in_HSE06_MHz": 1.81, "axial_b_MHz": {"HSE06": -3.13, "DD-PBE0": -3.22, "r²SCAN": -3.42, "PBEsol": -2.73}, "principal_values_in_HSE06_MHz": [-18.4, -9.3, -8.61], "axis_of_b_in_HSE06": "-0.13 0.99 0.06", "quadrupole_coupling_eQVzz/h_MHz": {"HSE06": -1.09, "DD-PBE0": -1.1, "r²SCAN": -1.16, "PBEsol": -1.08}, "η_in_HSE06": 0.22}, {"nucleus": "¹⁷O", "count": 1, "place_Å": "-0.56 1.78 -3.37", "from_the_nearest_atom_with_the_most_spin_Å": 4.51, "neighbours": "4 Y at 2.23 to 2.29 Å", "spin_on_each_atom": {"HSE06": 0.036, "DD-PBE0": 0.037, "r²SCAN": 0.035, "PBEsol": 0.032}, "spin_in_its_sphere_in_HSE06": {"s": 0.001, "p": 0.006}, "isotropic_a_MHz": {"HSE06": -8.39, "DD-PBE0": -8.65, "r²SCAN": -9.35, "PBEsol": -6.73}, "core's_part_of_a_in_HSE06_MHz": 0.91, "axial_b_MHz": {"HSE06": -1.57, "DD-PBE0": -1.63, "r²SCAN": -1.9, "PBEsol": -1.26}, "principal_values_in_HSE06_MHz": [-11.5, -6.88, -6.76], "axis_of_b_in_HSE06": "-0.08 0.98 -0.17", "quadrupole_coupling_eQVzz/h_MHz": {"HSE06": 0.57, "DD-PBE0": 0.56, "r²SCAN": 0.59, "PBEsol": 0.57}, "η_in_HSE06": 0.76}, {"nucleus": "¹⁷O", "count": 1, "place_Å": "1.97 -0.75 -2.94", "from_the_nearest_atom_with_the_most_spin_Å": 2.24, "neighbours": "4 Y at 2.23 to 2.26 Å", "spin_on_each_atom": {"HSE06": 0.055, "DD-PBE0": 0.056, "r²SCAN": 0.055, "PBEsol": 0.049}, "spin_in_its_sphere_in_HSE06": {"s": 0.001, "p": 0.009}, "isotropic_a_MHz": {"HSE06": -7.03, "DD-PBE0": -7.29, "r²SCAN": -9.5, "PBEsol": -4.32}, "core's_part_of_a_in_HSE06_MHz": 1.48, "axial_b_MHz": {"HSE06": -2.14, "DD-PBE0": -2.22, "r²SCAN": -2.3, "PBEsol": -1.82}, "principal_values_in_HSE06_MHz": [-11.3, -5.14, -4.65], "axis_of_b_in_HSE06": "0.93 0.03 0.37", "quadrupole_coupling_eQVzz/h_MHz": {"HSE06": -0.72, "DD-PBE0": -0.73, "r²SCAN": -0.78, "PBEsol": -0.7}, "η_in_HSE06": 0.43}, {"nucleus": "¹⁷O", "count": 1, "place_Å": "-0.55 -0.36 -5.74", "from_the_nearest_atom_with_the_most_spin_Å": 4.46, "neighbours": "4 Y at 2.24 to 2.31 Å", "spin_on_each_atom": {"HSE06": 0.037, "DD-PBE0": 0.037, "r²SCAN": 0.036, "PBEsol": 0.035}, "spin_in_its_sphere_in_HSE06": {"s": 0.001, "p": 0.007}, "isotropic_a_MHz": {"HSE06": -7.43, "DD-PBE0": -7.72, "r²SCAN": -8.43, "PBEsol": -5.8}, "core's_part_of_a_in_HSE06_MHz": 1.13, "axial_b_MHz": {"HSE06": -1.83, "DD-PBE0": -1.89, "r²SCAN": -2.14, "PBEsol": -1.61}, "principal_values_in_HSE06_MHz": [-11.1, -5.64, -5.57], "axis_of_b_in_HSE06": "0.16 -0.17 0.97", "quadrupole_coupling_eQVzz/h_MHz": {"HSE06": -0.77, "DD-PBE0": -0.77, "r²SCAN": -0.84, "PBEsol": -0.77}, "η_in_HSE06": 0.63}], "agreement_between_methods": {"about": "Each is against HSE06. The overlap is 1 − Σ|s − s′|/Σ(|s| + |s′|) over all atoms, and is 1 where their spins are the same. The counts and the mean are over the shells above that have a principal value of 5 MHz or more in HSE06, and the mean is of the changes' sizes, in the principal value whose axis lies nearest to that of HSE06's largest. DD-PBE0 has nearly HSE06's share of exact exchange in this host, so their agreement is little test.", "DD-PBE0": {"overlap_of_the_atoms'_spins": 0.99, "shells_with_the_same_sign_of_a": "8 of 8", "same_strongest_shell": true, "mean_change_in_the_largest_principal_value_percent": 3}, "r²SCAN": {"overlap_of_the_atoms'_spins": 0.98, "shells_with_the_same_sign_of_a": "8 of 8", "same_strongest_shell": true, "mean_change_in_the_largest_principal_value_percent": 11}, "PBEsol": {"overlap_of_the_atoms'_spins": 0.95, "shells_with_the_same_sign_of_a": "8 of 8", "same_strongest_shell": true, "mean_change_in_the_largest_principal_value_percent": 20}}, "host_crystal": {"space_group": "Ia-3", "primitive_cell_Å": ["5.3045 5.3045 5.3045", "5.3045 -5.3045 -5.3045", "-5.3045 5.3045 -5.3045"], "supercell_matrix": [[-1, 1, 0], [0, -1, 1], [1, 2, 1]], "nearest_image_Å": 15}, "run_times": ["a rough start in PBEsol or PBEsol+U, an HSE06 relaxation, and the couplings in HSE06 and then in the three other methods, in VASP (159 atoms): 7,574 s on 32 vCPUs (AMD EPYC)."]}